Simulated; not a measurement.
{"formula": "La4AsPTe2", "space_group": "P2/m", "property": "orbital make-up of the electronic states", "method": {"name": "r²SCAN+rVV10, with Löwdin's projections of the states", "program": "our DFT code", "known_error": "In our tests on 61 crystals, our DFT code and VASP agreed within 0.05 eV on a centre and 1 point on a share nine times in ten, but another choice of orbitals often changes a share by 10 to 60% of itself, and typically moves a centre by 0.1 eV, or by 0.3 for an early metal's d and 0.7 for a metal's p."}, "notes": ["Our DFT code projects the states on free atoms' orbitals, made orthogonal by Löwdin's method, and our own script averages over energy, so counts and shares are approximate.", "A shell's centre is the mean energy of the middle 80% of its filled states, over all its element's atoms, and its marks are the means around their 10% and 90% points. Its count includes its share of the bonds, so a formally empty shell has one too.", "Energies are from the Fermi level, and states are counted down to −12 eV, or −17 for La 5d, As 4s, As 4p, P 3p, Te 5s and Te 5p. A shell may have gaps between its marks, so its centre is a mean and needn't be a level. Weight in a distant band can pull a mark far out, and the centre too.", "Densities of states are of both spins, and are converged to about 5%, except beside narrow peaks and in dips. Those at the Fermi level are averaged over about 0.1 eV, so beside a steep edge they take in its tail.", "The rest of the states lies in shells that aren't named, such as most elements' outer s, or in no orbital, as between the atoms. Most metals' empty p shells aren't projected on, so their neighbours' counts and shares take in part of that weight.", "The d shell of La is wide enough to take in part of the neighbours' states, so its weight in the filled states and at the Fermi level can be too high.", "The f shell of La is empty in the free atom, so its count is mixed in from other states, and its weight in the filled states and at the Fermi level depends much on the projection.", "These states are calculated without spin–orbit coupling, which would split Te 5p."], "values": {"filled_shells": {"La 5d": {"electrons_per_atom": 2.0, "centre_eV": null, "lower_mark_eV": null, "upper_mark_eV": -0.3}, "La 4f": {"electrons_per_atom": 0.2, "centre_eV": -2.26, "lower_mark_eV": -5.1, "upper_mark_eV": -0.2}, "As 4s": {"electrons_per_atom": 1.5, "centre_eV": -10.54, "lower_mark_eV": -10.6, "upper_mark_eV": -10.5}, "As 4p": {"electrons_per_atom": 3.7, "centre_eV": -2.56, "lower_mark_eV": -3.5, "upper_mark_eV": -2.2}, "P 3p": {"electrons_per_atom": 3.8, "centre_eV": -2.64, "lower_mark_eV": -3.5, "upper_mark_eV": -2.2}, "Te 5s": {"electrons_per_atom": 1.6, "centre_eV": -11.86, "lower_mark_eV": -12.0, "upper_mark_eV": -11.6}, "Te 5p": {"electrons_per_atom": 4.4, "centre_eV": -3.57, "lower_mark_eV": -4.4, "upper_mark_eV": -2.4}}, "states_at_the_fermi_level_per_eV_per_atom": 0.44, "mean_states_per_eV_per_atom_in_ranges_from_the_fermi_level": {"−1.5 to 0 eV": 0.17, "−0.3 to 0 eV": 0.42, "0 to 0.3 eV": 0.41, "0 to 1.5 eV": 0.79}, "shares_at_the_fermi_level_percent": {"La 5d": 77, "La 4f": 11, "Te 5p": 4, "As 4p": 2, "P 3p": 2, "the rest": 4}, "states_at_the_fermi_level_per_eV_per_atom_of_its_element": {"La 5d": 0.67, "La 4f": 0.096, "As 4s": 0.002, "As 4p": 0.066, "P 3p": 0.055, "Te 5s": 0.002, "Te 5p": 0.074}}, "structure": {"cell": {"a": 7.619, "b": 4.395, "c": 7.829, "beta": 108.88}, "sites": [["La", "2m", 0.2644, 0, 0.7807], ["La", "2n", 0.2446, 0.5, 0.2218], ["As", "1a", 0, 0, 0], ["P", "1e", 0.5, 0.5, 0], ["Te", "1f", 0, 0.5, 0.5], ["Te", "1g", 0.5, 0, 0.5]], "relaxed_in": "r²SCAN+rVV10", "starting_structure": "a calculated one from the Alexandria database"}, "ground_state": {"method": "r²SCAN+rVV10", "program": "our DFT code", "energy_above_hull_meV_per_atom": 0, "magnetic_order": "none"}, "notes_on_the_results": {"notes": ["Part of La 5d lies far down, among the s bands, which pull its lower mark down to −8.3 eV, and can pull its centre too, which comes out at −2.96 eV, so neither is given as a value.", "Within 1.5 eV of the Fermi level the density of states, per eV and atom and averaged over about 0.1 eV, is highest (2.09) at the upper end of that range. Unaveraged, it is under 0.002, as in a gap or a very light band, from about −1.66 to −1.11 eV."]}, "run_times": {"this_property": ["Our DFT code, r²SCAN+rVV10 single point with density of states (8 atoms, 200 k-points, 1,215-point k-mesh for the density of states): 30 s on 16 vCPUs (AMD EPYC)."]}}